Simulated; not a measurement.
{"material": "amorphous SiO₂/largely crystalline HfO₂ with an oxide layer of 75% Ge and 25% Gd", "family": "dipole layers between amorphous silica and largely crystalline hafnia", "design": {"dopant": "Gd", "codopant": "Ge", "share": 75}, "added_cations_1e14_per_cm2": {"Gd": 1.81, "Ge": 5.44}, "method": "Learned potentials made this structure. NEP89 quenched the two films, and PET-MAD relaxed them, and then, with every mass set to 25 u, melted the middle of the stack at 5000 K, held it at 3200 K for 4.5 ps, cooled it to 1400 K in 9 ps and then to 100 K, and relaxed it. r²SCAN in VASP at 420 eV (PAW, Γ point, dipole correction) then relaxed it for up to 12 steps, towards 0.12 eV/Å. Atoms tagged 0 stayed where the potentials put them, and those tagged 2 moved as one body. A threshold shift is the vacuum step of a blank, which is the same stack with a layer of HfO₂, less this stack's. The learned potential is poor for open 4f shells, so it melted Y in place of Gd, and only the DFT relaxation tells the two apart. There Gd is trivalent, with its 4f electrons held in the core, so their levels are left out of the gap. Our DFT code has no PAW file of Eu, Gd or Yb with 4f in the core, so VASP calculated these cells. The undoped ones are our DFT code's.", "check_against_measurements": "This method missed its check: for six elements, differences between mean shifts were 0.32 V off, where 0.25 was allowed and predicting no change gives 0.44. That supports a large change's direction, and not its size. The other quantities are unchecked. Measured with Gd alone, in other stacks: about −0.35 V from a cap of unknown dose, though +0.11 V without the gate's silicon overlayer (Caraveo-Frescas et al., Applied Physics Letters, 2012). No measured shift was compared for Ge.", "limits": "There is no silicon channel, gate metal or fixed charge, and the layer was put at the interface by hand. The potentials have no explicit long-range electrostatics. PET-MAD's energies favour large dipoles more than r²SCAN's do, so it probably exaggerates differences between layers. The slab's free faces can set its gap. The melt's height is fixed by an assumed volume for each oxide, which the added thickness mostly repeats.", "note": "This is one small glass. Its step scatters from glass to glass by 0.6 to 1.2 V, depending on the layer, so only the mean of many is a prediction. A state's shares are of its weight inside VASP's PAW spheres, and another division would give other shares.", "zero_of_the_shifts": "The blank only adds HfO₂ to HfO₂, which should shift nothing, yet its vacuum step lies 0.26 ± 0.05 V from that of the stack with no layer, for an unknown cause. So the zero of these shifts is unsure by about that much, and those from the blank were mostly more negative than the measured ones. This layer's mean shift is negative from the blank and positive from the stack with no layer, so the calculation doesn't show which way it moves a threshold.", "threshold_shift_of_all_cells_V": {"mean": -0.176, "standard_error": 0.08, "cells": 125, "mean_from_the_stack_with_no_layer": 0.092}, "r2SCAN": {"vacuum_step_hafnia_less_silica_eV": -0.324, "slab_gap_eV": 3.609, "highest_filled_state_shares": {"O": 0.91, "Si": 0.0, "Hf": 0.09, "Ge": 0.0, "Gd": 0.0}, "lowest_empty_state_shares": {"O": 0.5, "Si": 0.04, "Hf": 0.08, "Ge": 0.32, "Gd": 0.06}, "threshold_shift_V": -0.223, "largest_force_left_eV_per_angstrom": 0.1, "dopants": {"Gd": {"effective_coordination_number": 5.76, "oxygen_bond_angstrom": 2.286, "share_of_its_oxygens_on_Si": 0.46, "share_of_its_oxygens_on_Hf": 0.46}, "Ge": {"effective_coordination_number": 4.13, "oxygen_bond_angstrom": 1.772, "share_of_its_oxygens_on_Si": 0.24, "share_of_its_oxygens_on_Hf": 0.57}}, "Si_O_Si_bridges": 44, "oxygens_on_one_Si": 8, "O_O_bonds": 0}, "structure_from_the_learned_potentials": {"cell_angstrom": [10.5, 10.5, 29.0], "elements": "O O Si Si O O O O O Si O O O Si Si Si O O Si O Si O O Si O Si O Si O O O O O O O Si Si O Si O Si Si Si O O O Si Si O Si O O O O Si O O Si O O O O O O Si O O O O O Si O Hf O O O O Hf Hf Hf O O O O O Hf O Hf O Hf O O O O Hf Hf O O Hf O O O Hf Hf Hf O O O O Hf O O Hf O O Hf Hf O O O O O O O O Hf O Hf O O O O Hf O O O Hf Hf O Hf O O Hf O O Ge Ge O Gd Ge O Ge O O O O Gd O O Ge O Ge O O O O O", "tags": "01011100010100111110101100111011011000000010000101000001101110110101001122121222111121212111222212121112122211222112112212211112111212212221121211111111111111111111111", "positions_angstrom": [[4.548, 9.423, 6.274], [9.823, 3.402, 9.396], [1.286, 8.733, 8.883], [0.658, 2.52, 9.763], [4.014, 2.106, 13.553], [3.797, 0.266, 10.245], [8.358, 1.677, 8.444], [8.595, 7.397, 7.738], [8.01, 4.345, 7.549], [4.23, 6.666, 10.308], [7.079, 8.586, 5.784], [0.695, 1.472, 11.037], [4.397, 6.359, 8.661], [4.321, 5.8, 7.164], [3.818, 9.697, 11.462], [5.478, 8.908, 16.18], [8.921, 8.639, 10.079], [9.465, 7.238, 12.253], [9.338, 5.732, 11.5], [0.946, 1.65, 8.426], [9.376, 7.354, 9.129], [2.76, 8.645, 8.196], [6.004, 1.386, 9.696], [4.135, 3.256, 12.469], [8.089, 6.135, 5.558], [7.242, 4.876, 6.205], [7.221, 0.934, 13.762], [4.397, 1.683, 9.747], [2.538, 3.449, 16.154], [6.336, 0.711, 5.302], [3.974, 8.232, 10.764], [2.807, 5.971, 10.71], [6.229, 2.314, 7.342], [5.043, 9.861, 12.526], [2.748, 4.162, 12.521], [0.662, 1.818, 6.815], [0.393, 9.435, 6.208], [3.767, 2.085, 8.276], [6.037, 2.273, 5.744], [2.039, 2.406, 6.24], [8.977, 3.139, 8.013], [6.831, 1.205, 8.342], [1.043, 10.451, 11.484], [0.237, 0.528, 5.909], [6.647, 10.227, 7.721], [4.456, 2.57, 5.603], [3.451, 2.866, 6.859], [9.083, 8.747, 11.679], [1.895, 8.942, 5.766], [1.892, 4.753, 11.275], [9.952, 2.892, 6.73], [6.951, 3.549, 5.232], [3.434, 4.455, 7.141], [9.718, 8.455, 5.615], [8.378, 7.651, 6.15], [4.203, 2.773, 10.901], [1.759, 3.648, 10.09], [3.227, 8.516, 6.622], [5.863, 9.202, 17.773], [0.329, 5.11, 11.699], [2.425, 10.105, 12.306], [3.613, 6.975, 6.294], [5.509, 4.109, 12.698], [5.55, 6.205, 11.211], [6.135, 9.835, 6.224], [8.99, 6.031, 9.948], [0.512, 7.299, 9.06], [7.734, 8.974, 12.563], [0.296, 9.447, 7.821], [5.799, 5.492, 6.598], [6.382, 5.435, 12.458], [1.311, 9.545, 10.202], [1.32, 0.163, 22.238], [5.155, 8.917, 21.759], [2.244, 6.21, 15.659], [10.452, 0.167, 23.711], [1.041, 7.302, 20.157], [9.157, 1.913, 23.338], [1.319, 7.163, 22.237], [9.157, 8.911, 23.341], [9.56, 5.564, 14.688], [6.198, 3.711, 20.004], [3.72, 10.373, 19.53], [7.36, 4.163, 16.125], [5.2, 7.166, 23.717], [7.836, 6.889, 18.529], [8.012, 0.163, 23.766], [4.785, 5.446, 19.544], [2.432, 1.913, 21.954], [10.446, 5.663, 19.64], [6.082, 1.907, 18.118], [3.45, 1.735, 17.907], [10.453, 7.166, 23.711], [8.012, 3.664, 23.765], [3.904, 8.912, 23.342], [6.569, 7.163, 22.243], [0.089, 7.915, 15.454], [10.405, 5.419, 21.754], [2.113, 0.204, 18.306], [7.68, 1.913, 21.955], [6.712, 8.987, 14.971], [1.094, 0.136, 20.08], [7.255, 3.637, 18.233], [1.32, 3.663, 22.237], [4.984, 8.772, 19.654], [8.011, 7.162, 23.768], [5.2, 0.165, 23.716], [7.681, 5.414, 21.954], [1.311, 5.297, 18.152], [4.789, 1.811, 19.6], [7.683, 8.912, 21.955], [5.201, 3.665, 23.717], [3.904, 5.413, 23.343], [3.622, 3.539, 19.864], [9.071, 0.103, 19.903], [3.905, 1.912, 23.344], [7.56, 0.276, 18.481], [8.304, 8.877, 18.365], [10.405, 8.918, 21.754], [5.154, 5.418, 21.76], [3.842, 7.214, 19.49], [10.452, 3.664, 23.709], [2.759, 3.664, 23.765], [6.334, 7.142, 20.026], [0.797, 3.644, 20.054], [10.22, 1.781, 19.726], [4.928, 4.778, 15.36], [6.569, 0.162, 22.244], [6.247, 0.162, 20.095], [6.198, 5.542, 17.956], [8.587, 4.951, 18.986], [2.76, 0.163, 23.766], [2.232, 3.517, 18.354], [10.405, 1.918, 21.752], [2.433, 8.914, 21.951], [8.976, 7.163, 20.224], [9.156, 5.413, 23.339], [6.568, 3.664, 22.243], [5.153, 1.918, 21.759], [0.408, 6.019, 16.438], [5.044, 7.344, 16.088], [2.759, 7.163, 23.764], [10.05, 8.754, 19.622], [2.432, 5.414, 21.953], [7.666, 6.83, 16.361], [0.391, 9.534, 16.025], [3.38, 5.007, 16.108], [10.193, 9.823, 12.154], [8.533, 7.533, 14.484], [6.185, 5.901, 15.918], [7.913, 0.812, 16.576], [8.99, 4.056, 15.416], [8.574, 2.224, 18.739], [9.185, 2.571, 14.509], [4.557, 10.108, 15.691], [6.65, 6.255, 13.87], [3.479, 1.478, 15.494], [10.132, 4.131, 16.704], [0.48, 9.452, 17.813], [8.495, 1.046, 15.003], [3.776, 4.903, 17.841], [6.478, 9.906, 13.459], [7.959, 5.052, 12.036], [9.945, 6.943, 17.965], [0.949, 1.843, 18.143], [1.85, 0.024, 16.07], [9.677, 10.22, 14.906]]}, "structure_after_r2SCAN": {"cell_angstrom": [10.5, 10.5, 29.0], "elements": "O O Si Si O O O O O Si O O O Si Si Si O O Si O Si O O Si O Si O Si O O O O O O O Si Si O Si O Si Si Si O O O Si Si O Si O O O O Si O O Si O O O O O O Si O O O O O Si O Hf O O O O Hf Hf Hf O O O O O Hf O Hf O Hf O O O O Hf Hf O O Hf O O O Hf Hf Hf O O O O Hf O O Hf O O Hf Hf O O O O O O O O Hf O Hf O O O O Hf O O O Hf Hf O Hf O O Hf O O Ge Ge O Gd Ge O Ge O O O O Gd O O Ge O Ge O O O O O", "tags": "01011100010100111110101100111011011000000010000101000001101110110101001122121222111121212111222212121112122211222112112212211112111212212221121211111111111111111111111", "positions_angstrom": [[4.548, 9.423, 6.274], [9.802, 3.406, 9.394], [1.286, 8.733, 8.883], [0.631, 2.522, 9.761], [3.93, 2.071, 13.448], [3.698, 0.274, 10.187], [8.358, 1.677, 8.444], [8.595, 7.397, 7.738], [8.01, 4.345, 7.549], [4.152, 6.676, 10.281], [7.079, 8.586, 5.784], [0.622, 1.48, 11.025], [4.397, 6.359, 8.661], [4.321, 5.8, 7.164], [3.686, 9.697, 11.394], [5.117, 8.873, 15.95], [8.885, 8.651, 10.041], [9.385, 7.275, 12.227], [9.292, 5.76, 11.516], [0.946, 1.65, 8.426], [9.372, 7.356, 9.132], [2.76, 8.645, 8.196], [5.977, 1.363, 9.686], [4.09, 3.246, 12.409], [8.089, 6.135, 5.558], [7.242, 4.876, 6.205], [7.059, 0.98, 13.558], [4.369, 1.668, 9.734], [2.121, 3.458, 15.922], [6.336, 0.711, 5.302], [3.847, 8.232, 10.706], [2.729, 5.979, 10.654], [6.229, 2.314, 7.342], [4.936, 9.86, 12.386], [2.734, 4.198, 12.492], [0.662, 1.818, 6.815], [0.393, 9.435, 6.208], [3.767, 2.085, 8.276], [6.037, 2.273, 5.744], [2.039, 2.406, 6.24], [8.977, 3.139, 8.013], [6.831, 1.205, 8.342], [0.947, 10.456, 11.469], [0.237, 0.528, 5.909], [6.647, 10.227, 7.721], [4.456, 2.57, 5.603], [3.451, 2.866, 6.859], [8.985, 8.771, 11.647], [1.895, 8.942, 5.766], [1.837, 4.776, 11.27], [9.952, 2.892, 6.73], [6.951, 3.549, 5.232], [3.434, 4.455, 7.141], [9.718, 8.455, 5.615], [8.378, 7.651, 6.15], [4.141, 2.788, 10.838], [1.71, 3.658, 10.097], [3.227, 8.516, 6.622], [5.424, 9.168, 17.554], [0.284, 5.132, 11.722], [2.326, 10.111, 12.28], [3.613, 6.975, 6.294], [5.498, 4.043, 12.584], [5.466, 6.211, 11.166], [6.135, 9.835, 6.224], [8.984, 6.032, 9.946], [0.512, 7.299, 9.06], [7.598, 8.982, 12.468], [0.296, 9.447, 7.821], [5.799, 5.492, 6.598], [6.292, 5.413, 12.375], [1.247, 9.557, 10.191], [0.8, 0.21, 21.994], [4.635, 8.964, 21.514], [1.934, 6.211, 15.434], [9.931, 0.214, 23.466], [0.552, 7.346, 19.937], [8.637, 1.959, 23.094], [0.799, 7.21, 21.992], [8.637, 8.958, 23.096], [9.306, 5.583, 14.603], [5.7, 3.734, 19.768], [3.278, 10.391, 19.296], [7.062, 4.151, 15.927], [4.68, 7.213, 23.473], [7.37, 6.925, 18.326], [7.492, 0.209, 23.522], [4.313, 5.474, 19.299], [1.912, 1.96, 21.71], [9.977, 5.697, 19.408], [5.614, 1.948, 17.863], [2.992, 1.798, 17.758], [9.932, 7.213, 23.467], [7.491, 3.71, 23.521], [3.384, 8.958, 23.098], [6.048, 7.21, 21.999], [-0.1, 7.928, 15.289], [9.884, 5.466, 21.509], [1.661, 0.265, 18.142], [7.16, 1.96, 21.71], [6.444, 9.025, 14.854], [0.627, 0.214, 19.874], [6.794, 3.672, 18.024], [0.799, 3.71, 21.993], [4.514, 8.794, 19.421], [7.491, 7.209, 23.523], [4.68, 0.212, 23.471], [7.16, 5.461, 21.71], [0.998, 5.424, 18.02], [4.335, 1.884, 19.371], [7.162, 8.959, 21.71], [4.68, 3.712, 23.473], [3.384, 5.459, 23.099], [3.123, 3.595, 19.65], [8.628, 0.142, 19.64], [3.384, 1.959, 23.1], [7.118, 0.306, 18.276], [7.871, 8.911, 18.124], [9.885, 8.964, 21.51], [4.634, 5.465, 21.515], [3.396, 7.241, 19.17], [9.931, 3.711, 23.465], [2.239, 3.711, 23.521], [5.857, 7.184, 19.804], [0.301, 3.691, 19.803], [9.752, 1.836, 19.492], [4.599, 4.722, 15.129], [6.049, 0.209, 21.999], [5.781, 0.212, 19.851], [5.764, 5.557, 17.732], [8.12, 4.993, 18.761], [2.24, 0.21, 23.521], [1.76, 3.565, 18.119], [9.884, 1.965, 21.508], [1.913, 8.96, 21.706], [8.509, 7.201, 19.987], [8.636, 5.46, 23.095], [6.048, 3.71, 21.999], [4.633, 1.965, 21.515], [0.134, 6.069, 16.305], [4.706, 7.314, 15.782], [2.238, 7.21, 23.52], [9.581, 8.781, 19.4], [1.912, 5.46, 21.708], [7.296, 6.822, 16.209], [0.113, 9.549, 15.864], [3.038, 4.974, 15.86], [10.088, 9.852, 12.124], [8.304, 7.615, 14.444], [5.857, 5.877, 15.662], [7.545, 0.891, 16.4], [8.743, 4.073, 15.336], [8.079, 2.274, 18.576], [9.027, 2.594, 14.424], [4.202, 10.052, 15.419], [6.432, 6.235, 13.786], [3.234, 1.492, 15.381], [9.862, 4.174, 16.65], [0.112, 9.454, 17.641], [8.249, 1.096, 14.872], [3.4, 4.843, 17.595], [6.326, 9.938, 13.34], [7.888, 5.097, 12.006], [9.512, 6.956, 17.741], [0.492, 1.882, 17.925], [1.521, 0.089, 15.928], [9.324, 10.171, 14.798]]}, "run_times": ["melt and quench of 2 cells with the learned potential PET-MAD, 64 runs (167 atoms): 2,115 to 6,260 s each on 4 vCPUs (AMD EPYC, Intel Xeon).", "r²SCAN relaxation in VASP, 127 runs (167 atoms): 898 to 16,058 s each on 16 vCPUs (AMD EPYC, Intel Xeon).", "HSE06 single point in VASP, 4 runs (167 atoms): 1,691 to 2,529 s each on 16 vCPUs (AMD EPYC).", "r²SCAN relaxation in VASP, with no result as it passed its time limit: 24,004 s on 16 vCPUs (AMD EPYC)."]}